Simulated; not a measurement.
{"formula": "MnFeSb6", "space_group": "C2/m", "property": "magnetic ground state among collinear orders", "method": {"name": "r²SCAN+rVV10", "program": "dft", "known_error": "On metals of V to Ni other than oxides and halides in our tests, it told rightly whether a magnet has a net moment or is an antiferromagnet in 82 of 96, made strong magnets' net moments 14% too large on average, and gave moments to 13 of 22 that have no magnetic order. Its competing phases and elements may have used any of our builds. Put on one zero, their energies agreed within 0.13 meV per atom in nine of ten, but about one magnetic run in fifty ended in another state."}, "notes": ["The moments are spins alone, and a site's is that within a sphere whose radius is about 0.4 of its atom's shortest bond.", "A label such as Sb1 counts that element's sites, in the structure's order.", "The values with spin–orbit coupling rest on a further run, with no atom moved and the spins started along c. All the others leave it out.", "r²SCAN puts the magnetic metals Cr, Fe and Co too low in energy beside many of their compounds, so one that has been made can seem unstable, most of all where that element is among its competing phases.", "In our tests, without rVV10, r²SCAN made most magnetic metals' net moments too large, a few by over half. A weak moment can be several times too large, and even a large one may not be real."], "caution": "Some of these results are doubtful; see the notes after them.", "structure": {"cell": {"a": 13.038, "b": 9.192, "c": 9.278, "beta": 134.62}, "sites": [["Mn", "4e", 0.25, 0.25, 0], ["Fe", "4f", 0.25, 0.25, 0.5], ["Sb", "4i", 0.1484, 0, 0.7993], ["Sb", "4i", 0.176, 0, 0.5175], ["Sb", "8j", 0.0108, 0.3439, 0.35], ["Sb", "8j", 0.1545, 0.1624, 0.1666]], "relaxed_in": "r²SCAN+rVV10", "starting_structure": "a calculated one from the Alexandria database"}, "values": {"magnetic_order": "ferrimagnetic", "kind_of_order_is_decided_in_this_method": true, "net_moment_μB_per_formula_unit": 3.0, "magnetisation_T": 0.18, "site_moments_μB": {"Mn": 3.42, "Fe": -0.31, "Sb1": -0.1, "Sb2": 0.03}, "with_spin_orbit": {"sizes_of_spin_moments_μB": {"Mn": 3.42, "Fe": 0.3}, "net_spin_moment_μB_per_formula_unit": 3.01}, "without_it_on_the_same_k_points": {"sizes_of_spin_moments_μB": {"Mn": 3.42, "Fe": 0.3}, "net_spin_moment_μB_per_formula_unit": 3.01}, "list_of_orders": [{"order": "parallel spins on Mn with Fe opposed", "energy_meV_per_magnetic_atom": 0}, {"order": "spins opposed in none of the Mn–Mn pairs at 4.60 Å, all at 6.52 Å and all at 6.60 Å", "energy_meV_per_magnetic_atom": 8.6}, {"order": "spins opposed in none of the Mn–Mn pairs at 4.60 Å, all at 6.52 Å and none at 6.60 Å", "energy_meV_per_magnetic_atom": 28}, {"order": "spins opposed in all of the Mn–Mn pairs at 4.60 Å, none at 6.52 Å and none at 6.60 Å", "energy_meV_per_magnetic_atom": 28}]}, "ground_state": {"method": "r²SCAN+rVV10", "program": "dft", "energy_above_hull_meV_per_atom": 36}, "notes_on_the_results": {"notes": ["By their coarse meshes of k-points, the list's energies can be several meV off.", "This is the lowest state found from 24 collinear starts. The list's distances and energies, per Mn, are from rougher runs with fewer k-points, on the structure relaxed from parallel spins. With the full k-points, and relaxed only where that promised a gain, the best other state whose large spins aren't parallel lies 8.4 meV per Mn higher. The list leaves out further states, from +30 up."]}}